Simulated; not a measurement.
{"material": "amorphous SiO₂/largely crystalline HfO₂ with an oxide layer of 50% Ba and 50% Y", "family": "dipole layers between amorphous silica and largely crystalline hafnia", "design": {"dopant": "Y", "codopant": "Ba", "share": 50}, "added_cations_1e14_per_cm2": {"Ba": 3.63, "Y": 3.63}, "method": "Learned potentials made this structure. NEP89 quenched the two films, and PET-MAD relaxed them, and then, with every mass set to 25 u, melted the middle of the stack at 5000 K, held it at 3200 K for 4.5 ps, cooled it to 1400 K in 9 ps and then to 100 K, and relaxed it. r²SCAN at 500 eV (PAW, Γ point, dipole correction) then relaxed it for up to 12 steps, towards 0.12 eV/Å. Atoms tagged 0 stayed where the potentials put them, and those tagged 2 moved as one body. The undoped stacks' and crystalline oxides' values were calculated beforehand in the DFT code, with the same PAW files. A threshold shift is the vacuum step of a blank, which is the same stack with a layer of HfO₂, less this stack's.", "check_against_measurements": "This method missed its check: for six elements, differences between mean shifts were 0.32 V off, where 0.25 was allowed and predicting no change gives 0.44. That supports a large change's direction, and not its size. The other quantities are unchecked. No measured shift was compared for Ba. Measured with Y alone, in other stacks: −0.14 V for 0.1 nm of its oxide, and −0.22 V for 0.7 nm (Zheng et al., IEEE Transactions on Electron Devices, 2022).", "limits": "There is no silicon channel, gate metal or fixed charge, and the layer was put at the interface by hand. The potentials have no explicit long-range electrostatics. PET-MAD's energies favour large dipoles more than r²SCAN's do, so it probably exaggerates differences between layers. The slab's free faces can set its gap. The melt's height is fixed by an assumed volume for each oxide, which the added thickness mostly repeats.", "note": "This is one small glass. Its step scatters from glass to glass by 0.6 to 1.2 V, depending on the layer, so only the mean of many is a prediction. A state's shares are as the DFT code divides it among the atoms, and another division would give other shares.", "zero_of_the_shifts": "The blank only adds HfO₂ to HfO₂, which should shift nothing, yet its vacuum step lies 0.26 ± 0.05 V from that of the stack with no layer, for an unknown cause. So the zero of these shifts is unsure by about that much, and those from the blank were mostly more negative than the measured ones.", "threshold_shift_of_all_cells_V": {"mean": -1.091, "standard_error": 0.063, "cells": 128, "mean_from_the_stack_with_no_layer": -0.827}, "r2SCAN": {"vacuum_step_hafnia_less_silica_eV": -0.744, "slab_gap_eV": 4.145, "highest_filled_state_shares": {"O": 0.94, "Si": 0.0, "Hf": 0.05, "Y": 0.01, "Ba": 0.01}, "lowest_empty_state_shares": {"O": 0.39, "Si": 0.01, "Hf": 0.58, "Y": 0.02, "Ba": 0.01}, "threshold_shift_V": -1.642, "largest_force_left_eV_per_angstrom": 0.047, "dopants": {"Ba": {"effective_coordination_number": 6.57, "oxygen_bond_angstrom": 2.772, "share_of_its_oxygens_on_Si": 0.65, "share_of_its_oxygens_on_Hf": 0.48}, "Y": {"effective_coordination_number": 5.38, "oxygen_bond_angstrom": 2.263, "share_of_its_oxygens_on_Si": 0.54, "share_of_its_oxygens_on_Hf": 0.58}}, "Si_O_Si_bridges": 40, "oxygens_on_one_Si": 16, "O_O_bonds": 0}, "structure_from_the_learned_potentials": {"cell_angstrom": [10.5, 10.5, 29.0], "elements": "O Si Si Si O O O Si O O O Si Si O Si O Si Si Si O Si O O Si O O O Si Si O O O O O Si O O Si O O Si O O O O Si O O Si O O O O Si O Si O O O Si Si O O Si O O O O O O O O Hf O O Hf O O O O Hf O O Hf Hf O Hf O O O Hf O Hf O O O O O Hf O Hf O O O Hf O O Hf O O Hf Hf O O Hf O O O O Hf Hf O O O O Hf O Hf O O Hf O O O Hf O O O Hf O Hf O O Hf Y O O O Ba Ba O O O O Y Ba Y O O O Ba Y", "tags": "111000111110010001101110010110011100010110000011001010110000011100100001212122111212211222111112212121112212111121222211221111222212112222221121111111111111111111", "positions_angstrom": [[2.785, 3.581, 11.996], [4.132, 4.302, 11.345], [6.684, 6.955, 8.997], [1.159, 3.825, 5.829], [6.919, 7.622, 5.845], [6.469, 1.469, 6.066], [10.01, 4.462, 9.863], [8.377, 4.499, 10.301], [0.188, 8.934, 16.161], [1.848, 3.551, 17.724], [3.302, 8.164, 10.344], [8.874, 3.632, 6.155], [10.361, 4.846, 8.33], [5.084, 2.905, 14.94], [3.841, 4.795, 5.633], [1.033, 4.197, 7.416], [7.846, 0.888, 6.744], [8.236, 1.355, 9.77], [3.294, 9.762, 10.024], [4.77, 3.497, 5.234], [9.781, 2.861, 14.111], [9.829, 0.861, 9.93], [1.432, 6.617, 15.382], [8.081, 8.376, 6.729], [1.217, 0.791, 8.066], [9.439, 4.404, 14.359], [1.856, 8.238, 7.247], [5.754, 1.467, 15.023], [0.49, 10.478, 9.201], [8.982, 2.022, 6.448], [10.392, 9.069, 8.698], [5.472, 4.077, 12.169], [5.844, 7.365, 10.328], [8.321, 4.853, 11.852], [2.26, 1.358, 6.963], [3.602, 4.779, 7.232], [3.718, 9.927, 8.456], [7.676, 0.872, 12.812], [2.317, 4.683, 5.041], [7.981, 2.955, 9.83], [2.18, 2.709, 13.254], [7.567, 8.204, 8.288], [1.594, 2.268, 5.814], [10.159, 4.002, 5.203], [4.715, 6.122, 5.311], [6.066, 3.047, 6.117], [3.746, 5.9, 11.385], [4.178, 0.085, 11.033], [0.318, 7.854, 7.722], [0.245, 6.421, 8.496], [1.671, 10.17, 10.282], [8.157, 9.908, 6.188], [0.696, 8.245, 13.534], [4.162, 3.597, 8.175], [8.383, 2.314, 13.308], [4.451, 7.372, 11.207], [7.372, 3.883, 5.593], [3.384, 2.216, 7.776], [7.768, 0.681, 8.329], [3.17, 9.232, 7.08], [5.41, 7.195, 6.321], [4.132, 3.887, 9.755], [7.596, 5.667, 9.432], [1.148, 8.202, 15.075], [5.585, 6.609, 7.836], [2.811, 0.039, 6.187], [6.852, 1.355, 16.208], [9.612, 7.793, 6.601], [8.996, 4.578, 7.477], [4.389, 8.449, 6.389], [5.712, 3.369, 7.689], [4.648, 8.082, 12.626], [4.31, 10.426, 23.531], [10.15, 2.676, 19.115], [5.782, 10.427, 22.146], [3.07, 10.25, 19.811], [3.017, 8.684, 23.903], [8.302, 6.925, 21.951], [4.265, 5.18, 16.267], [4.461, 0.604, 18.485], [3.418, 3.316, 16.262], [8.306, 3.426, 21.953], [10.089, 1.96, 15.39], [4.31, 3.426, 23.533], [6.894, 5.179, 22.437], [3.427, 8.702, 18.239], [0.336, 8.663, 18.428], [5.777, 6.928, 22.143], [0.211, 1.676, 23.954], [0.21, 8.678, 23.956], [6.026, 5.049, 17.376], [7.179, 5.175, 20.361], [8.42, 3.646, 19.836], [7.338, 1.65, 20.042], [1.954, 5.257, 20.326], [3.057, 10.427, 21.945], [5.458, 8.675, 23.959], [1.705, 8.729, 20.272], [9.562, 3.426, 23.534], [1.576, 6.996, 18.205], [1.644, 5.181, 22.432], [2.038, 1.646, 20.256], [9.608, 8.6, 20.086], [9.557, 10.452, 18.234], [1.647, 1.678, 22.43], [0.526, 6.93, 22.141], [6.985, 5.201, 15.696], [6.897, 1.676, 22.439], [7.394, 3.538, 18.11], [9.294, 7.459, 17.896], [3.516, 10.166, 16.765], [8.402, 6.863, 19.708], [5.782, 3.428, 22.146], [6.883, 6.758, 18.252], [1.646, 8.679, 22.429], [0.531, 10.428, 22.14], [0.209, 5.178, 23.956], [5.455, 5.178, 23.959], [7.078, 8.545, 20.275], [2.923, 7.053, 19.802], [9.56, 6.927, 23.533], [8.308, 10.42, 21.953], [4.377, 8.686, 20.349], [9.635, 5.218, 19.525], [4.431, 6.393, 18.639], [6.253, 1.676, 18.171], [3.055, 3.429, 21.949], [9.565, 10.424, 23.532], [8.268, 5.179, 23.907], [8.271, 1.679, 23.908], [8.3, 10.167, 19.791], [3.015, 5.183, 23.903], [6.167, 1.06, 13.436], [2.636, 1.431, 16.328], [6.896, 8.677, 22.436], [3.05, 6.936, 21.947], [0.53, 3.429, 22.141], [3.018, 1.68, 23.902], [4.307, 6.929, 23.532], [5.459, 1.676, 23.959], [5.554, 8.332, 18.673], [2.319, 3.646, 14.564], [8.268, 8.676, 23.909], [1.426, 3.452, 19.641], [0.505, 1.423, 17.287], [6.862, 10.108, 18.342], [4.932, 3.154, 17.724], [7.607, 0.788, 11.177], [0.756, 5.702, 12.737], [10.087, 5.312, 16.823], [0.504, 2.726, 12.985], [4.751, 0.224, 15.218], [2.594, 1.165, 13.258], [1.732, 10.33, 18.132], [3.311, 7.026, 16.641], [7.962, 9.168, 16.054], [4.213, 10.122, 13.116], [8.403, 10.152, 13.493], [5.198, 8.537, 16.667], [2.65, 8.921, 15.322], [0.292, 10.462, 12.583], [7.059, 4.345, 13.64]]}, "structure_after_r2SCAN": {"cell_angstrom": [10.5, 10.5, 29.0], "elements": "O Si Si Si O O O Si O O O Si Si O Si O Si Si Si O Si O O Si O O O Si Si O O O O O Si O O Si O O Si O O O O Si O O Si O O O O Si O Si O O O Si Si O O Si O O O O O O O O Hf O O Hf O O O O Hf O O Hf Hf O Hf O O O Hf O Hf O O O O O Hf O Hf O O O Hf O O Hf O O Hf Hf O O Hf O O O O Hf Hf O O O O Hf O Hf O O Hf O O O Hf O O O Hf O Hf O O Hf Y O O O Ba Ba O O O O Y Ba Y O O O Ba Y", "tags": "111000111110010001101110010110011100010110000011001010110000011100100001212122111212211222111112212121112212111121222211221111222212112222221121111111111111111111", "positions_angstrom": [[2.798, 3.517, 11.936], [4.138, 4.253, 11.32], [6.698, 6.942, 8.987], [1.159, 3.825, 5.829], [6.919, 7.622, 5.845], [6.469, 1.469, 6.066], [10.016, 4.448, 9.856], [8.37, 4.466, 10.28], [0.338, 8.679, 15.87], [1.935, 3.226, 17.521], [3.313, 8.117, 10.317], [8.874, 3.632, 6.155], [10.361, 4.846, 8.33], [5.194, 2.683, 14.78], [3.841, 4.795, 5.633], [1.033, 4.197, 7.416], [7.846, 0.888, 6.744], [8.259, 1.327, 9.746], [3.312, 9.72, 10.018], [4.77, 3.497, 5.234], [9.808, 2.649, 13.939], [9.857, 0.872, 9.92], [1.608, 6.404, 15.053], [8.081, 8.376, 6.729], [1.217, 0.791, 8.066], [9.426, 4.157, 14.277], [1.856, 8.238, 7.247], [5.886, 1.256, 14.848], [0.51, 10.472, 9.208], [8.982, 2.022, 6.448], [10.392, 9.069, 8.698], [5.486, 4.012, 12.105], [5.857, 7.326, 10.311], [8.34, 4.801, 11.83], [2.26, 1.358, 6.963], [3.602, 4.779, 7.232], [3.718, 9.927, 8.456], [7.686, 0.653, 12.656], [2.317, 4.683, 5.041], [7.993, 2.924, 9.827], [2.177, 2.595, 13.145], [7.567, 8.204, 8.288], [1.594, 2.268, 5.814], [10.159, 4.002, 5.203], [4.715, 6.122, 5.311], [6.066, 3.047, 6.117], [3.737, 5.84, 11.324], [4.219, 0.004, 11.026], [0.318, 7.854, 7.722], [0.245, 6.421, 8.496], [1.694, 10.134, 10.27], [8.157, 9.908, 6.188], [0.814, 8.05, 13.239], [4.162, 3.597, 8.175], [8.442, 2.076, 13.128], [4.456, 7.301, 11.171], [7.372, 3.883, 5.593], [3.384, 2.216, 7.776], [7.768, 0.681, 8.329], [3.17, 9.232, 7.08], [5.41, 7.195, 6.321], [4.131, 3.856, 9.737], [7.614, 5.653, 9.415], [1.302, 7.978, 14.768], [5.585, 6.609, 7.836], [2.811, 0.039, 6.187], [7.028, 1.14, 15.975], [9.612, 7.793, 6.601], [8.996, 4.578, 7.477], [4.389, 8.449, 6.389], [5.712, 3.369, 7.689], [4.686, 7.956, 12.602], [4.47, 10.091, 23.235], [10.246, 2.314, 18.86], [5.943, 10.092, 21.85], [3.204, 9.92, 19.55], [3.178, 8.349, 23.607], [8.463, 6.59, 21.656], [4.332, 4.866, 16.106], [4.598, 0.276, 18.244], [3.51, 3.019, 16.108], [8.466, 3.091, 21.657], [10.211, 1.654, 15.119], [4.47, 3.092, 23.238], [7.054, 4.844, 22.142], [3.573, 8.373, 17.976], [0.483, 8.344, 18.139], [5.938, 6.593, 21.848], [0.371, 1.341, 23.658], [0.371, 8.343, 23.661], [6.089, 4.772, 17.254], [7.31, 4.857, 20.05], [8.542, 3.313, 19.55], [7.47, 1.328, 19.774], [2.109, 4.931, 20.027], [3.217, 10.093, 21.65], [5.618, 8.34, 23.663], [1.849, 8.384, 19.978], [9.722, 3.091, 23.238], [1.753, 6.688, 17.878], [1.804, 4.846, 22.136], [2.152, 1.305, 19.976], [9.758, 8.275, 19.795], [9.706, 10.113, 17.951], [1.808, 1.344, 22.135], [0.686, 6.595, 21.845], [6.976, 5.044, 15.551], [7.058, 1.342, 22.143], [7.494, 3.229, 17.846], [9.476, 7.105, 17.604], [3.626, 9.884, 16.556], [8.566, 6.539, 19.418], [5.942, 3.093, 21.851], [7.04, 6.505, 18.003], [1.807, 8.344, 22.134], [0.691, 10.094, 21.844], [0.369, 4.843, 23.661], [5.616, 4.843, 23.664], [7.236, 8.234, 19.991], [3.076, 6.717, 19.501], [9.72, 6.592, 23.238], [8.468, 10.086, 21.658], [4.525, 8.36, 20.075], [9.792, 4.872, 19.273], [4.609, 6.075, 18.368], [6.384, 1.379, 17.931], [3.215, 3.094, 21.654], [9.725, 10.09, 23.237], [8.429, 4.844, 23.612], [8.431, 1.344, 23.613], [8.452, 9.845, 19.503], [3.175, 4.848, 23.607], [6.19, 0.872, 13.252], [2.73, 1.134, 16.097], [7.056, 8.342, 22.141], [3.211, 6.602, 21.652], [0.69, 3.094, 21.846], [3.179, 1.345, 23.606], [4.467, 6.594, 23.236], [5.619, 1.342, 23.664], [5.708, 8.047, 18.41], [2.314, 3.453, 14.5], [8.429, 8.342, 23.614], [1.505, 3.12, 19.431], [0.622, 1.108, 17.038], [7.007, 9.804, 18.056], [5.018, 2.832, 17.562], [7.576, 0.638, 11.037], [0.659, 5.527, 12.463], [10.422, 4.996, 16.599], [0.524, 2.644, 12.798], [4.903, 0.018, 15.108], [2.584, 1.055, 13.145], [1.874, 10.006, 17.869], [3.489, 6.768, 16.299], [8.038, 8.779, 15.785], [4.157, 9.96, 13.089], [8.385, 9.9, 13.303], [5.321, 8.234, 16.391], [2.792, 8.738, 14.982], [0.299, 10.339, 12.587], [7.064, 4.155, 13.591]]}, "run_times": ["melt and quench of 2 cells with the learned potential PET-MAD, 64 runs (162 atoms): 2,029 to 4,530 s each on 4 vCPUs (AMD EPYC, Intel Xeon).", "r²SCAN relaxation, 128 runs (162 atoms): 105 to 1,453 s each on 16 vCPUs (AMD EPYC, Intel Xeon).", "HSE06 single point, 4 runs (162 atoms): 361 to 460 s each on 16 vCPUs (AMD EPYC)."]}